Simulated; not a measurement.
{"formula": "ZrCo", "space_group": "Pm-3m", "property": "surface energy and work function", "of": {"face": "(1 1 1)", "termination": "half a plane of Co, with Zr at 0.93 Å beneath it as cut"}, "method": {"name": "r²SCAN on a slab", "program": "dft", "known_error": "In our r²SCAN tests on four faces of Fe and Ni, work functions were 0.25 to 1.0 eV too low, and Fe's mean surface energy matched measurement; other magnets' are untested."}, "notes": ["Those differ slightly, which adds to the error of any difference between the runs, and can by itself fail a check.", "The surface stress is rough: in our test on one face of a metal, it went from 0.8 to 1.9 N/m with the mesh and the thickness.", "The moments are sizes, for each element's outermost atoms, however deep those lie. Each is within a sphere whose radius is about 0.4 of its atom's shortest bond, so a change in that bond at the face changes the value by that alone.", "The cut leaves half of one plane on each side, and a face that ends in a whole plane can have very different values.", "The cut breaks 33.6 Zr–Co (2.78 Å), 16.8 Co–Co (3.21 Å) and 16.8 Zr–Zr (3.21 Å) bonds per nm², for the two new faces together.", "The slab is bare and stoichiometric. A learned potential (PET-OMat) chose its cut and starting positions, from which r²SCAN relaxed it. A reconstruction may have been missed, and no other thickness was tried.", "The remaining notes are on the crystal's structure and ground state.", "r²SCAN can give a metal moments that are too large, or that the real one lacks, and can choose the wrong order."], "caution": "Some of these results are doubtful; see the notes after them.", "values": {"surface_energy_J_per_m2": 2.32, "work_function_eV": 3.38, "tensile_surface_stress_averaged_over_directions_N_per_m": 2.6, "outer_atoms_move_out_from_slab_middle_A": {"Co": -0.54}, "moment_within_spheres_of_topmost_atoms_μB": {"Co": 0.84}, "their_moment_within_spheres_in_the_crystal_μB": {"Co": 1.5}}, "structure": {"cell": {"a": 3.209}, "sites": [["Zr", "1a", 0, 0, 0], ["Co", "1b", 0.5, 0.5, 0.5]], "relaxed_in": "r²SCAN", "starting_structure": "a measured one from the Crystallography Open Database", "slab": {"atoms": 28, "thickness_A": 13.0, "surface_cell": {"a": 4.54, "b": 7.86, "gamma": 90.0}}}, "ground_state": {"method": "r²SCAN", "program": "dft", "energy_above_hull_meV_per_atom": 0, "magnetic_order": "ferromagnetic"}, "notes_on_the_results": {"notes": ["The slab was started in the crystal's magnetic order, and no other was tried, but the spins of some Co atoms near a face turned over.", "Another cut of this face gives 2.29 J/m², as the mean of its two sides.", "Another cut of this face gives 2.33 J/m²."]}, "run_times": {"this_property": ["The learned potential PET-OMat, first guess at the structure, which DFT may not use (2 atoms): 8 s on 4 vCPUs (AMD EPYC).", "The learned potential PET-OMat, screening and relaxations of candidate slabs, 3 runs (at most 96 atoms): from 17 s (1 face) to 35 s (7 faces) on 16 vCPUs, summing to 72 s.", "r²SCAN relaxation in a fixed cell (14 atoms, 96 k-points, spin-polarised, cell with vacuum, 5 steps): 4 s on one H100 GPU.", "r²SCAN relaxation in a fixed cell, 4 runs (spin-polarised, cell with vacuum): from 25 s (10 atoms, 144 k-points, 4 steps) to 89 s (28 atoms, 40 k-points, 5 steps) on 16 vCPUs (AMD EPYC), summing to 3.9 min.", "r²SCAN single point, 6 runs (spin-polarised): from 23 s (2 atoms, 6,069 k-points) to 3.6 min (14 atoms, 204 k-points, cell with vacuum) on 4 vCPUs, summing to 10 min.", "r²SCAN single point, 5 runs (spin-polarised, cell with vacuum): from 26 s (14 atoms, 144 k-points) to 1.9 min (28 atoms, 84 k-points) on 16 vCPUs (AMD EPYC), summing to 5.2 min.", "r²SCAN relaxation in a fixed cell, with its SCF unconverged (28 atoms, 40 k-points, spin-polarised, cell with vacuum): 11 min on 16 vCPUs (AMD EPYC).", "r²SCAN relaxation in a fixed cell (28 atoms, 40 k-points, spin-polarised, cell with vacuum, 5 steps): 33 min on 32 vCPUs (AMD EPYC).", "Together these used 24 vCPU-hours and 4 s of an H100.", "These runs were for 6 cuts of its faces together."]}}